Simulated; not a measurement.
{"formula": "La6Ge3S14", "space_group": "P3", "property": "Seebeck coefficient against doping and temperature", "of": {"carriers": "electrons"}, "method": {"name": "Boltzmann equation at a constant relaxation time, on HSE06's bands with spin–orbit coupling, as our own script fitted them to its levels and r²SCAN's", "program": "The DFT code and BoltzTraP2 26.3.1", "known_error": "In our only tests with gaps over 1 eV in r²SCAN, on three oxides and TiCoSb, whose gaps reach 2.2 eV, it fell short of all 14 measured coefficients, typically by a third. Our checks add no k-points between the lines that a note describes, so a value can occasionally be off by several times what they show, above all where many bands cross near an edge, as in a supercell."}, "notes": ["Each mass is that of one parabolic band with as many electrons and the same conductivity or Seebeck coefficient.", "The values without an axis are for grains of all orientations side by side.", "While one sign of carrier conducts, the coefficient depends on how the relaxation time changes with energy, and not on its length. The second set of values has scattering in proportion to the density of states, which in doped crystals missed measurements by more, nearly always falling short, and sometimes had the wrong sign.", "The highest power factor is sought among the dopings of 10¹⁷ to 10²¹ per cm³ that give the coefficient the carriers' own sign, and leave the Fermi level within 0.5 eV of the gap.", "Doping only moves the Fermi level in the static crystal's bands, which is crude at 10²¹ per cm³. Phonon drag and polarons are left out, and whether the crystal can be so doped or so heated isn't calculated.", "The remaining notes are on the crystal's structure and ground state.", "The gap in r²SCAN is typically 20 to 30% too narrow, by our tests."], "values": {"net_doping_per_cm3": [1e+18, 1e+19, 1e+20, 1e+21], "seebeck_coefficient_microvolt_per_K": {"300 K": [-518, -321, -140, -24], "600 K": [-597, -399, -206, -52], "900 K": [-645, -447, -252, -85]}, "seebeck_coefficient_with_scattering_by_density_of_states_microvolt_per_K": {"300 K": [-468, -273, -105, 43], "600 K": [-560, -362, -174, 12], "900 K": [-605, -407, -212, -21]}, "seebeck_coefficient_by_axis_microvolt_per_K": {"a": {"300 K": [-506, -309, -126, -19], "600 K": [-583, -385, -192, -56], "900 K": [-636, -438, -244, -93]}, "c": {"300 K": [-530, -334, -153, -27], "600 K": [-609, -411, -216, -51], "900 K": [-652, -453, -257, -80]}}, "conductivity_over_relaxation_time_1e18_per_ohm_m_s": {"300 K": [0.035, 0.35, 3.2, 18], "600 K": [0.029, 0.29, 2.7, 16], "900 K": [0.023, 0.23, 2.2, 14]}, "conductivity_over_relaxation_time_by_axis_1e18_per_ohm_m_s": {"a": {"300 K": [0.026, 0.26, 2.2, 9.7], "600 K": [0.02, 0.19, 1.8, 9.1], "900 K": [0.015, 0.15, 1.4, 8.2]}, "c": {"300 K": [0.052, 0.52, 5.1, 35], "600 K": [0.048, 0.48, 4.7, 31], "900 K": [0.04, 0.4, 3.8, 25]}}, "undoped_seebeck_coefficient_microvolt_per_K": {"900 K": -640}, "undoped_seebeck_coefficient_with_scattering_by_density_of_states_microvolt_per_K": {"900 K": -906}, "undoped_seebeck_coefficient_by_axis_microvolt_per_K": {"a": {"900 K": -680}, "c": {"900 K": -612}}, "undoped_conductivity_over_relaxation_time_1e18_per_ohm_m_s": {"900 K": 4.5e-05}, "undoped_conductivity_over_relaxation_time_by_axis_1e18_per_ohm_m_s": {"a": {"900 K": 2.8e-05}, "c": {"900 K": 7.9e-05}}, "undoped_carriers_of_each_sign_per_cm3": {"900 K": 1500000000000000.0}, "fermi_level_above_the_conduction_band_bottom_eV": {"300 K": [-0.09, -0.03, 0.05, 0.27], "600 K": [-0.24, -0.12, 0.01, 0.24], "900 K": [-0.42, -0.24, -0.05, 0.2]}, "conductivity_mass_in_electron_masses": {"300 K": [0.81, 0.82, 0.88, 1.6], "600 K": [0.97, 0.97, 1.0, 1.7], "900 K": [1.2, 1.2, 1.3, 2.0]}, "seebeck_mass_in_electron_masses": {"300 K": [1.2, 1.2, 1.2, 0.8], "600 K": [1.1, 1.1, 1.1, 0.89], "900 K": [1.1, 1.1, 1.1, 0.99]}, "highest_power_factor_over_relaxation_time_1e10_W_per_m_K2_s": {"300 K": 6.4, "600 K": 12, "900 K": 16}, "doping_at_that_power_factor_per_cm3": {"300 K": 9e+19, "600 K": 2e+20, "900 K": 3e+20}, "seebeck_coefficient_at_that_power_factor_microvolt_per_K": {"300 K": -151, "600 K": -172, "900 K": -177}, "gap_of_these_bands_eV": 1.92}, "structure": {"cell": {"a": 10.438, "c": 5.851}, "sites": [["La", "3d", 0.0226, 0.4564, 0], ["La", "3d", 0.3071, 0.2085, 0.5097], ["Ge", "1a", 0, 0, 0.0945], ["Ge", "1b", "1/3", "2/3", 0.5842], ["Ge", "1c", "2/3", "1/3", 0.2505], ["S", "1a", 0, 0, 0.7214], ["S", "1b", "1/3", "2/3", 0.212], ["S", "3d", 0.0772, 0.2235, 0.2429], ["S", "3d", 0.1879, 0.7442, 0.7357], ["S", "3d", 0.4109, 0.2463, 0.996], ["S", "3d", 0.5046, 0.0837, 0.4834]], "relaxed_in": "r²SCAN", "starting_structure": "a calculated one from the Alexandria database"}, "ground_state": {"method": "r²SCAN", "program": "dft", "energy_above_hull_meV_per_atom": 4, "magnetic_order": "none"}, "notes_on_the_results": {"notes": ["The bands are r²SCAN's, corrected by a fit to HSE06's own levels at 33 k-points. Near the edges the fit misses a point that is left out of it by about 8 meV, on average.", "The bands have a gap of 1.92 eV. HSE06 places f bands only roughly, so these results would be unreliable if the narrow f bands of La lay near a band edge, which this calculation doesn't tell.", "Within 0.3 eV of their bottom, the conduction bands have minima at a point near k = (0.67, −0.33, 0.02) (2 valleys) and at a point near k = (0.67, −0.33, 0.45) (2 valleys, in one spin–orbit branch, 0.29 eV higher). Here k is in the reciprocal axes of the conventional cell. Valleys with a barrier of under 15 meV between them count as one. Where the coupling parts the spins, a valley that is named for a point may lie beside it. Where two bands cross, the interpolation can make the crossing look like a valley.", "The sums count the calculated bands' states within 1.2 eV of the band edges, with BoltzTraP2's limit on the Fermi function's argument (fd._FD_XMAX) set to 60. For the second set, our script finds the mean squared velocity at each energy in bins of 0.005 meV, on up to eight randomly shifted k-meshes.", "BoltzTraP2 interpolated the bands from 397 k-points that symmetry leaves distinct, and misses further points near the edges by about 1 meV. The crystal's lattice planes lie up to 9.0 Å apart, so each k-point near a band edge was put on a line of 16 across the zone, at right angles to those planes. As a check, the sums were repeated with lines of half as many, with other random shifts. That changes the given tables of Seebeck coefficients and conductivities by 3% or less, with a coefficient's size taken as at least 86 μV/K and at most 500.", "The undoped values hang on the gap, and the coefficient above all on the assumption that electrons and holes have the same relaxation time. At 900 K they hold only for a perfect crystal, since a real one's defects can outnumber so few carriers. At 300 and 600 K so few carriers cross the gap that they aren't given."]}, "run_times": {"this_property": ["r²SCAN+SOC single point with band energies, 4 runs (23 atoms, 24 k-points): from 45 s (bands at 3 k-points) to 2.8 min (bands at 48 k-points) on 16 vCPUs (Intel Xeon), summing to 8.7 min.", "Gaussian-process model of a hybrid's correction to the bands, 3 runs: 1 s each on 4 vCPUs (AMD EPYC), summing to 3 s.", "HSE06+SOC single point with band energies, 4 runs (23 atoms, 9 k-points, light settings): from 5.1 min (bands at 6 k-points) to 12 min (bands at 9 k-points) on 32 vCPUs (Intel Xeon), summing to 38 min.", "r²SCAN+SOC single point with band energies, 5 runs (23 atoms, 24 k-points): from 2.5 min (bands at 64 k-points) to 6.4 min (bands at 65 k-points) on 16 vCPUs (Intel Xeon), summing to 23 min.", "BoltzTraP2, band interpolation and Boltzmann transport, 2 runs (23 atoms, 20 bands): 16 s (129 irreducible k-points) and 17 s (397 irreducible k-points) on 4 vCPUs (AMD EPYC).", "BoltzTraP2, band interpolation and search for valleys (23 atoms, 20 bands, 79 irreducible k-points): 3 s on 4 vCPUs (AMD EPYC).", "Together these used 29 vCPU-hours."]}}